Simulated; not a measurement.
{"formula": "Ba4AgSb3O12", "space_group": "Im-3m", "property": "relaxed structure and formation energy", "method": {"name": "r²SCAN", "program": "dft", "known_error": "On oxides and halides in our tests, it missed measured formation enthalpies by 0.07 eV per atom and volumes by 1% on average. Its competing phases and elements may have used one too. Put on one zero, their energies agreed within 0.13 meV per atom in nine of ten, but about one magnetic run in fifty ended in another state."}, "notes": ["A learned potential took the relaxation's first steps, and DFT finished it. No distortion of lower symmetry was looked for, except any that an order of spins or orbitals brings, so the crystal may be unstable against one.", "The values with spin–orbit coupling rest on a further run, with no atom moved. All the others leave it out.", "The hull is built from a list of measured and predicted phases of these elements, in the same method. Most of those were relaxed by a learned potential and then loosely by DFT, which in a few left the potential's cell as it was.", "In our tests the cohesive energies of 22 transition metals missed by 0.4 eV per atom on average, and a compound carries its elements' errors in proportion.", "A label such as O1 counts that element's sites, in the structure's order.", "The formation energy is relative to fcc Ag, bcc Ba, rhombohedral Sb and O₂ molecules.", "Our list of phases has no other structure of this formula, so none was compared.", "r²SCAN puts Cu's and Ag's filled d levels too high, so such a compound's gap is typically 0.8 to 1.5 eV too narrow, and can close."], "caution": "Some of these results are doubtful; see the notes after them.", "structure": {"cell": {"a": 8.362}, "sites": [["Ag", "2a", 0, 0, 0], ["Ba", "8c", 0.25, 0.25, 0.25], ["Sb", "6b", 0, 0.5, 0.5], ["O", "12d", 0.25, 0, 0.5], ["O", "12e", 0.2739, 0, 0]], "relaxed_in": "r²SCAN", "before_relaxation": {"source": "a calculated one from the Alexandria database", "space_group": "Im-3m", "cell": {"a": 8.467}, "sites": [["Ag", "2a", 0, 0, 0], ["Ba", "8c", 0.25, 0.25, 0.25], ["Sb", "6b", 0, 0.5, 0.5], ["O", "12d", 0.25, 0, 0.5], ["O", "12e", 0.2724, 0, 0]]}}, "values": {"formation_energy_eV_per_atom": -2.191, "energy_above_hull_meV_per_atom": 0, "cohesive_energy_eV_per_atom": 4.83, "band_gap_eV": 0.42, "density_g_per_cm3": 6.9, "volume_Å3_per_atom": 14.62, "magnetic_order": "none", "formation_energy_with_spin_orbit_eV_per_atom": -2.185, "band_gap_with_spin_orbit_eV": 0.4, "dimensions_of_bonding": 3, "is_polar": false, "nearest_neighbours_Å": {"Sb–O": 1.89, "Ag–O": 2.29, "Ba–O": 2.96}, "neighbours": {"Ag": "6 O at 2.29 Å [AgO₆ octahedron]", "Ba": "12 O at 2.96 Å [BaO₁₂ cuboctahedron]", "Sb": "6 O (2 at 1.89 and 4 at 2.09 Å)", "O1": "2 Sb at 2.09 Å (180° apart) and 4 Ba at 2.96 Å", "O2": "1 Sb at 1.89 Å, 1 Ag at 2.29 Å (Sb–O–Ag 180°) and 4 Ba at 2.96 Å"}, "shortest_distances_of_other_pairs_Å": {"Ag–Ba": 3.62, "Ba–Sb": 3.62}, "lowest_mixture_of_other_formulas": [{"formula": "Ba3AgSbO6", "space_group": "R-3c", "share_of_atoms": 0.55, "formation_energy_eV_per_atom": -2.278, "structure_is_by_analogy": true}, {"formula": "BaSb2O6", "space_group": "P-31m", "share_of_atoms": 0.45, "formation_energy_eV_per_atom": -2.075, "structure_is_from": "the Materials Project"}], "energy_above_that_mixture_meV_per_atom": -4}, "notes_on_the_results": {"notes": ["Through its 6 O, Ag shares faces with 8 Ba, and corners with 6 Sb. Through its 12 O, Ba shares faces with 2 Ag, 6 Ba and 6 Sb, and corners with 12 Ba. Through its 6 O, Sb shares faces with 8 Ba, and corners with 2 Ag and 4 Sb (Sb–O–Sb 180°).", "The relaxed crystal is itself among the listed phases, one from Alexandria.", "No moments survive from a start with parallel spins.", "Whether the band gap is direct is left open, since the calculated cell is nearly 4 copies of a smaller one, whose bands it folds together."]}, "run_times": {"relaxation_and_ground_state": ["The learned potential PET-MAD, first guess at the structure, which DFT may not use (20 atoms): 9 s on 4 vCPUs (Intel Xeon).", "r²SCAN single point, 4 runs (20 atoms): from 9 s (4×4×4 k-mesh) to 15 s (6×6×6 k-mesh) on 4 vCPUs (AMD EPYC), summing to 47 s.", "r²SCAN relaxation (20 atoms, 4×4×4 k-mesh, 4 steps): 15 s on 4 vCPUs (AMD EPYC).", "r²SCAN single point with band energies (20 atoms, 5×5×5 k-mesh, bands at 29 k-points): 10 s on 16 vCPUs (AMD EPYC).", "r²SCAN single point with band energies (20 atoms, 5×5×5 k-mesh, bands at 2 k-points): 12 s on 4 vCPUs (AMD EPYC).", "r²SCAN+SOC single point with band energies (20 atoms, 4×4×4 k-mesh, bands at 6 k-points): 12 s on 16 vCPUs (AMD EPYC).", "Together these used 11 vCPU-minutes."]}}